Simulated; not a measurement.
{"formula": "SrFeF5", "space_group": "Cm", "property": "refractive index and optical absorption", "method": {"name": "r²SCAN+U by independent particles, moved to HSE06's gap, without excitons, local fields, phonons or spin–orbit coupling", "program": "dft", "known_error": "We have no test on magnets, and in our tests on 54 other crystals with direct gaps over 1.2 eV, it missed the refractive index measured below the gap by 3% on average."}, "notes": ["In a magnet one shift for all transitions is crude, and those within an ion's own shell, which colour many such crystals, are missing.", "The onsets share the error of HSE06's gap. In our tests on 44 magnetic insulators of 3d metals, HSE06 missed the measured gap, mostly an edge of absorption, by 0.7 eV on average, and was usually too wide.", "The remaining notes are on the crystal's structure and ground state.", "In our tests on five chlorides and bromides, the gap in r²SCAN with a U was up to 1.5 eV too narrow. We have tested no fluoride, whose gap may be several eV too narrow.", "r²SCAN+U can choose the wrong magnetic order, or give one to a crystal that really has none."], "caution": "Some of these results are doubtful; see the notes after them.", "values": {"refractive_index_at_long_wavelengths": 1.5, "electronic_permittivity": 2.24, "refractive_index_at_589_nm": 1.51, "refractive_index_at_589_nm_by_polarisation": {"at 23° from a": 1.5, "along b": 1.51, "at 24° from c": 1.52}, "birefringence_at_long_wavelengths": 0.022, "birefringence_at_589_nm": 0.024, "abbe_number": 49, "onset_of_direct_absorption_at_1_per_μm_eV": 5.28, "onset_above_band_gap_eV": 0.2, "onset_of_direct_absorption_at_10_per_μm_eV": 6.13, "direct_absorption_at_589_nm_per_μm": 0, "efficiency_of_an_ideal_solar_cell_0.5_μm_thick_by_direct_absorption_percent": 0.0}, "structure": {"cell": {"a": 9.572, "b": 3.983, "c": 5.457, "beta": 91.39}, "sites": [["Sr", "2a", 0, 0, 0], ["Fe", "2a", 0.3236, 0, 0.5345], ["F", "2a", 0.1569, 0, 0.3509], ["F", "2a", 0.2337, 0, 0.8425], ["F", "2a", 0.4315, 0, 0.2397], ["F", "2a", 0.4965, 0, 0.737], ["F", "2a", 0.8425, 0, 0.5499]], "relaxed_in": "r²SCAN+U (U = 2.5 eV on Fe)", "starting_structure": "a calculated one from the Open Quantum Materials Database"}, "ground_state": {"method": "r²SCAN+U", "program": "dft", "energy_above_hull_meV_per_atom": 51, "magnetic_order": "antiferromagnetic"}, "notes_on_the_results": {"notes": ["Every transition is moved up by 1.34 eV, which makes the least direct gap 5.11 eV, as in HSE06. That is also its band gap, to within 0.02 eV.", "The transition across r²SCAN+U's least direct gap is forbidden or nearly so: its Kane energy 2|p|²/m is under 0.01 eV. No transition at that point up to 3.0 eV higher has a mean Kane energy of 1 eV.", "Some polarisation reaches 1 per μm at 5.12 eV, but from 5.40 to 5.81 eV none does, and only at 5.88 eV do they all. The first polarisation lies at 29° from a and the last along b, 75° apart. In between, the strongest absorption falls back to 0.00 per μm, at 5.53 eV.", "Up to 12 eV, the mean ε₂, smoothed by 0.1 eV, has peaks of 2.1 at 6.7 eV, 1.0 at 8.5 eV, 1.2 at 9.2 eV and 0.85 at 10.1 eV.", "A weaker band lies below the main absorption, and the onset at 1 per μm may be either's.", "The remaining notes are on the crystal's structure and ground state.", "The crystal's relaxation moved far from the starting structure.", "The crystal lies 51 meV per atom above another structure of this formula, a measured one (COD 1525539) in space group P2_1/c."]}, "run_times": {"this_property": ["HSE06 single point with band energies (14 atoms, 36 k-points, bands at 8 k-points, spin-polarised): 55 s on 16 vCPUs (Intel Xeon).", "r²SCAN+U single point with independent-particle optics (14 atoms, 175 k-points, 126 bands, k·p interpolation between the k-points, spin-polarised): 2.0 min on 16 vCPUs (AMD EPYC).", "r²SCAN+U single point with independent-particle optics (14 atoms, 175 k-points, 1 k-point for the optics, 46 empty bands, spin-polarised): 68 s on 16 vCPUs (AMD EPYC).", "Together these used 65 vCPU-minutes."]}}